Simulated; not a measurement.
{"formula": "Y4ZnIn3", "space_group": "P4/mmm", "property": "relaxed structure and formation energy", "method": {"name": "r²SCAN", "program": "dft", "known_error": "On alloys and other crystals with few anions or none in our tests, it missed measured formation enthalpies by 0.05 eV per atom and volumes by 1.5% on average. Its competing phases and elements may have used any of our builds. Put on one zero, their energies agreed within 0.13 meV per atom in nine of ten, but about one magnetic run in fifty ended in another state."}, "notes": ["A learned potential took the relaxation's first steps, and DFT finished it. No distortion of lower symmetry was looked for, except any that an order of spins or orbitals brings, so the crystal may be unstable against one.", "The hull is built from a list of measured and predicted phases of these elements, in the same method. Most of those were relaxed by a learned potential and then loosely by DFT, which in a few left the potential's cell as it was.", "In our tests the cohesive energies of 22 transition metals missed by 0.4 eV per atom on average, and a compound carries its elements' errors in proportion.", "The states at the Fermi level are averaged over about 0.1 eV.", "A label such as Y1 counts that element's sites, in the structure's order.", "The formation energy is relative to hcp Y (ferromagnetic in r²SCAN, unlike the real metal; the moments lower that metal by about 40 meV per Y atom), hcp Zn and tetragonal In.", "Our list of phases has no other structure of this formula, so none was compared."], "values": {"formation_energy_eV_per_atom": -0.565, "energy_above_hull_meV_per_atom": 27, "cohesive_energy_eV_per_atom": 3.71, "band_gap_eV": 0.0, "states_at_fermi_level_per_eV_per_atom": 0.49, "unenhanced_sommerfeld_coefficient_mJ_per_K2_per_mol_of_atoms": 1.15, "density_g_per_cm3": 6.25, "volume_Å3_per_atom": 25.43, "magnetic_order": "none", "dimensions_of_bonding": 3, "is_polar": false, "nearest_neighbours_Å": {"Y–Zn": 3.08, "Y–In": 3.24}, "neighbours": {"Y1": "4 Zn at 3.08 Å, 4 In at 3.24 Å and 5 Y (1 at 3.43 and 4 at 3.62 Å)", "Y2": "8 In at 3.27 Å and 4 Y at 3.62 Å", "Zn": "8 Y at 3.08 Å [cube]", "In1": "8 Y at 3.27 Å and 4 In at 3.62 Å", "In2": "8 Y (4 at 3.24 and 4 at 3.27 Å) and 4 In at 3.62 Å"}, "shortest_distances_of_other_pairs_Å": {"Zn–Zn": 3.62, "Zn–In": 3.69}, "lowest_mixture_of_other_formulas": [{"formula": "Y3In2", "space_group": "I4/mcm", "share_of_atoms": 0.625, "formation_energy_eV_per_atom": -0.592, "structure_is_by_analogy": true}, {"formula": "YZnIn", "space_group": "P6_3mc", "share_of_atoms": 0.375, "formation_energy_eV_per_atom": -0.593, "structure_is_by_analogy": true}], "energy_above_that_mixture_meV_per_atom": 27}, "structure": {"cell": {"a": 3.622, "c": 15.507}, "sites": [["Y", "2g", 0, 0, 0.1108], ["Y", "2g", 0, 0, 0.3693], ["Zn", "1c", 0.5, 0.5, 0], ["In", "1d", 0.5, 0.5, 0.5], ["In", "2h", 0.5, 0.5, 0.2382]], "relaxed_in": "r²SCAN", "before_relaxation": {"source": "a calculated one from the Alexandria database", "space_group": "P4/mmm", "cell": {"a": 3.624, "c": 15.654}, "sites": [["Y", "2g", 0, 0, 0.1105], ["Y", "2g", 0, 0, 0.3694], ["Zn", "1c", 0.5, 0.5, 0], ["In", "1d", 0.5, 0.5, 0.5], ["In", "2h", 0.5, 0.5, 0.2385]]}}, "notes_on_the_results": {"notes": ["No lower state came from starting with parallel or opposed spins. The first, coarse run had moments, which died in the relaxation."]}, "run_times": {"relaxation_and_ground_state": ["The learned potential PET-MAD, first guess at the structure, which DFT may not use (8 atoms): 12 s on 4 vCPUs (AMD EPYC).", "r²SCAN single point, 12 runs: from 8 s (8 atoms, 196 k-points, light settings) to 64 s (16 atoms, 100 k-points, spin-polarised, light settings) on 4 vCPUs (AMD EPYC), summing to 4.0 min.", "r²SCAN single point (16 atoms, 128 k-points, spin-polarised, light settings): 20 s on 16 vCPUs (AMD EPYC).", "r²SCAN relaxation, 2 runs (8 atoms, 256 k-points, spin-polarised, 6 steps): 22 to 26 s each on 16 vCPUs (AMD EPYC).", "r²SCAN single point with band energies (8 atoms, 256 k-points, bands at 123 k-points): 7 s on 16 vCPUs (AMD EPYC).", "Together these used 37 vCPU-minutes."]}}